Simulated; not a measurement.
{"formula": "K3Mn2O8", "space_group": "C2/m", "property": "magnetic ordering temperature, exchange couplings and magnons", "method": {"name": "r²SCAN linear response, with a classical Monte Carlo", "program": "The DFT code and UppASD 6.0.2"}, "notes": ["These values belong to the calculated collinear order, which may well not be the real one, and another order would have others.", "The spins are turned slightly, with all the electrons free to relax, and the energy is mapped on E = −Σ J e·e over pairs of unit vectors, so a positive J favours parallel spins.", "The response leaves out the U with which the crystal was relaxed.", "The Curie–Weiss temperature is much rougher than an ordering temperature, and can have the wrong sign where couplings compete.", "A coupling's neighbours are the number of such pairs that an atom of its first site has, on average.", "The remaining notes are on the crystal's structure and ground state.", "r²SCAN+U can choose the wrong magnetic order, or give one to a crystal that really has none."], "caution": "Some of these results are doubtful; see the notes after them.", "structure": {"cell": {"a": 9.91, "b": 5.726, "c": 7.779, "beta": 114.91}, "sites": [["K", "2a", 0, 0, 0], ["K", "4i", 0.2041, 0, 0.6108], ["Mn", "4i", 0.4084, 0, 0.2231], ["O", "4i", 0.28, 0, 0.3003], ["O", "4i", 0.3316, 0, 0.9948], ["O", "8j", 0.0115, 0.2703, 0.3015]], "relaxed_in": "r²SCAN+U (U = 1.7 eV on Mn)", "starting_structure": "a calculated one from the Materials Project"}, "values": {"curie_temperature_K": 62, "mean_field_temperature_K": 111, "curie_weiss_temperature_K": 111, "model_keeps_the_order": true, "magnon_bandwidth_meV": 197, "spin_wave_stiffness_meV_Å2": 322, "exchange_stiffness_pJ_per_m": 0.65, "mean_spins_with_what_they_induce_μB": {"Mn": 0.5}, "chief_couplings": [{"pair": "Mn–Mn", "distance_Å": 3.91, "neighbours": 1, "J_meV": 16.7}, {"pair": "Mn–Mn", "distance_Å": 4.54, "neighbours": 1, "J_meV": 2.4}, {"pair": "Mn–Mn", "distance_Å": 4.57, "neighbours": 2, "J_meV": 1.3}, {"pair": "Mn–Mn", "distance_Å": 5.72, "neighbours": 4, "J_meV": 1.1}, {"pair": "Mn–Mn", "distance_Å": 5.72, "neighbours": 2, "J_meV": 0.8}, {"pair": "Mn–Mn", "distance_Å": 6.93, "neighbours": 4, "J_meV": 0.17}, {"pair": "Mn–Mn", "distance_Å": 6.93, "neighbours": 2, "J_meV": 0.09}]}, "ground_state": {"method": "r²SCAN+U", "program": "dft", "energy_above_hull_meV_per_atom": 41, "magnetic_order": "ferromagnetic", "kind_of_order_is_decided_in_this_method": false}, "notes_on_the_results": {"notes": ["An oxide or a halide without a gap is often a false metal, whose couplings can be far from the real crystal's.", "In this calculation it is a metal.", "All of one atom's couplings add up to: Mn +28.8 meV. The model fades them out between 12 and 24 Å, and each sum is of the faded ones, though the chief couplings are given whole.", "In the model this order is stable against every small turn, so no spiral, canting or other order lies lower.", "Moments this small change their size as they turn, which the model leaves out, so the temperatures may be wrong by a factor of two or more.", "The magnons are from linear spin-wave theory without anisotropy. Their stiffness is the geometric mean of three principal values that run from 260 to 420 meV Å². The higher magnons would be broadened by the electrons' spin flips. The model holds these small moments at a fixed size, so its magnons may be far off.", "The response is on a k-mesh of 250 points, with a smearing of 0.1 eV.", "A metal's distant couplings converge slowly. In our test on 142 metals of up to 16 atoms, by the force theorem, a k-mesh 1.5 times as fine, with the couplings faded out by 36 Å, changed the mean-field temperature by a median 1%. It changed those stiffnesses and magnon speeds that we would give as values by a median 3%, and one in ten by over 14%, and it reversed the order's stability against small turns in 9 of the metals.", "The remaining notes are on the crystal's structure and ground state.", "The crystal's structure is within 0.1 Å of space group R-3m.", "The crystal's relaxation began in space group P2_1/m with 26 atoms in the primitive cell, and ended within 0.03 Å of the higher symmetry of space group C2/m.", "The magnetic order is undecided, since the lowest states are too close to rank with confidence.", "The ground state's Fermi level lies about 0.3 eV above a gap of about 1.6 eV, with 1 electron between them for every 13 atoms.", "The crystal comes out as a metal with its U, which suits insulators: a U favours moments, and an order of charges or orbitals that would open a gap can be missed."]}, "run_times": {"this_property": ["r²SCAN single point (26 atoms, 36 k-points, spin-polarised, light settings): 20 s on 16 vCPUs (AMD EPYC).", "r²SCAN single point with exchange couplings (26 atoms, 250 k-points, spin-polarised): 10 min on 16 vCPUs (Intel Xeon).", "UppASD, classical Heisenberg Monte Carlo temperature scan with the model's ground state and spin waves (4 spins and 1,124 couplings per cell, supercells of some thousands of spins): 2.1 min on 2 vCPUs (AMD EPYC).", "Together these used 2.9 vCPU-hours."]}}